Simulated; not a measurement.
{"formula": "MgIn3", "space_group": "Pm-3m", "property": "electric field gradients and quadrupole couplings", "method": {"name": "r²SCAN", "program": "dft", "known_error": "In our tests on 74 crystals, 83 quadrupole couplings of various elements lay typically 10% from the measured ones, and within 25% four times in five, though small ones can be far off."}, "notes": ["The gradients are for atoms at rest. Vzz is the tensor's principal value of largest size. A coupling is the size of eQVzz/h, for the isotope's tabulated quadrupole moment Q (Stone, IAEA, INDC(NDS)-0833, 2021).", "Spin–orbit coupling is left out, which can move the gradients at and beside In. In our tests it moved some heavy elements' by next to nothing, and Bi's in Bi₂Se₃ by over half."], "structure": {"cell": {"a": 4.598}, "sites": [["Mg", "1a", 0, 0, 0], ["In", "3c", 0, 0.5, 0.5]], "relaxed_in": "r²SCAN", "starting_structure": "a calculated one from the Materials Project"}, "values": {"sites": {"Mg": {"Vzz_1e21_V_per_m2": 0.0}, "In": {"Vzz_1e21_V_per_m2": 3.29, "asymmetry": 0.0, "Vzz_axis": "along ⟨100⟩", "isotope": "115In", "quadrupole_coupling_size_MHz": 61.3, "highest_NQR_line_MHz": 10.2}}}, "ground_state": {"method": "r²SCAN", "program": "dft", "energy_above_hull_meV_per_atom": 15, "magnetic_order": "none"}, "notes_on_the_results": {"notes": ["Among the atoms of In, Vzz lies along 3 different directions.", "By Löwdin's projections, In's p orbital along the axis of Vzz holds 0.60 electrons, and the two across it 0.76 each on average. These counts move charge from anions to cations, so they compare only between sites with like neighbours, and to about 0.03 electron. In our tests an imbalance of under 0.2 electron followed the gradient poorly."]}, "run_times": {"this_property": ["r²SCAN single point with electric field gradients, 2 runs (4 atoms): 11 s (4,394 k-points) and 17 s (9,826 k-points) on 4 vCPUs (AMD EPYC).", "r²SCAN single point (4 atoms, 2,000 k-points): 8 s on 4 vCPUs (AMD EPYC).", "Together these used 2.4 vCPU-minutes."]}}